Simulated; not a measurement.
{"formula": "Sr7CaPd2O12", "space_group": "R32", "property": "electric field gradients and quadrupole couplings", "method": {"name": "r²SCAN", "program": "dft", "known_error": "In our tests on 74 crystals, 83 quadrupole couplings of various elements lay typically 10% from the measured ones, and within 25% four times in five, though small ones can be far off."}, "notes": ["The gradients are for atoms at rest. Vzz is the tensor's principal value of largest size. A coupling is the size of eQVzz/h, for the isotope's tabulated quadrupole moment Q (Stone, IAEA, INDC(NDS)-0833, 2021). A site's number counts its element's sites in the structure's order.", "The remaining notes are on the crystal's structure and ground state.", "In our tests on compounds of Rh, Ir, Pd, Pt or Au with oxygen or a halogen, the gap in r²SCAN was typically 30 to 50% narrower than HSE06's, which may itself be too wide."], "values": {"sites": {"Sr1": {"Vzz_1e21_V_per_m2": -17.5, "asymmetry": 0.0, "isotope": "87Sr", "quadrupole_coupling_size_MHz": 129, "highest_NQR_line_MHz": 21.5}, "Sr2": {"Vzz_1e21_V_per_m2": -8.03, "asymmetry": 0.05, "isotope": "87Sr", "quadrupole_coupling_size_MHz": 59.3, "highest_NQR_line_MHz": 9.87}, "Sr3": {"Vzz_1e21_V_per_m2": -6.08, "asymmetry": 0.71, "isotope": "87Sr", "quadrupole_coupling_size_MHz": 44.9, "highest_NQR_line_MHz": 7.17}, "Ca": {"Vzz_1e21_V_per_m2": -5.42, "asymmetry": 0.0, "isotope": "43Ca", "quadrupole_coupling_size_MHz": 5.35, "highest_NQR_line_MHz": 1.15}, "Pd": {"Vzz_1e21_V_per_m2": null}, "O1": {"Vzz_1e21_V_per_m2": 12.8, "asymmetry": 0.17, "Vzz_axis": "towards a neighbouring Pd", "isotope": "17O", "quadrupole_coupling_size_MHz": 7.94, "highest_NQR_line_MHz": 2.37}, "O2": {"Vzz_1e21_V_per_m2": 12.3, "asymmetry": 0.11, "Vzz_axis": "towards a neighbouring Pd", "isotope": "17O", "quadrupole_coupling_size_MHz": 7.62, "highest_NQR_line_MHz": 2.28}}}, "structure": {"cell": {"a": 9.721, "c": 11.686}, "sites": [["Sr", "3a", 0, 0, 0], ["Sr", "9d", 0.3686, 0, 0], ["Sr", "9e", 0.6336, 0, 0.5], ["Ca", "3b", 0, 0, 0.5], ["Pd", "6c", 0, 0, 0.2536], ["O", "18f", 0.0255, 0.1833, 0.1518], ["O", "18f", 0.0254, 0.8445, 0.643]], "relaxed_in": "r²SCAN", "starting_structure": "a guess, made by putting other elements into another crystal's structure, and relaxing or resizing it with learned potentials"}, "ground_state": {"method": "r²SCAN", "program": "dft", "energy_above_hull_meV_per_atom": 0, "magnetic_order": "none"}, "notes_on_the_results": {"notes": ["In 10²¹ V/m², Vzz comes out as +0.96 (asymmetry 0.00) at Pd. That isn't given as a value, since it's what is left of large parts that cancel, on which our codes have disagreed.", "By Löwdin's projections, O1's p orbital along the axis of Vzz holds 1.44 electrons, and the two across it 1.75 each on average; O2's p orbital along the axis of Vzz holds 1.45 electrons, and the two across it 1.75 each on average. These counts move charge from anions to cations, so they compare only between sites with like neighbours, and to about 0.03 electron. In our tests such counts followed large changes of a gradient, but not always those of about 10%."]}, "run_times": {"this_property": ["r²SCAN single point with electric field gradients (22 atoms, 128 k-points): 29 s on 4 vCPUs (AMD EPYC).", "r²SCAN single point (22 atoms, 128 k-points): 45 s on 4 vCPUs (AMD EPYC).", "Together these used 4.9 vCPU-minutes."]}}